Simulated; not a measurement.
{"material": "amorphous Ga₀.₇La₀.₃O₁.₅ on 4H-SiC", "family": "amorphous insulators on GaN and silicon carbide", "design": {"channel": "4H-SiC", "host": "Ga", "guest": "La", "share": 0.3, "nitrogen": 0}, "what": "one periodic stack of amorphous Ga₀.₇La₀.₃O₁.₅ and 4H-SiC(0001), with two interfaces", "formula": "Ga28La12C120H24O72Si120", "method": "Quenched from the melt with the learned potential PET-MAD, and partly relaxed in r²SCAN with the channel's inner planes held. The barriers use this stack's line-up, HSE06 edges for the channel, and dielectric-dependent PBE0 edges for the vibrating glass. The channel is two mirrored halves, whose backs are capped with hydrogen and face each other across a gap.", "check_against_measurements": {"summary": "Barriers for holes were compared with 18 photoemission values from three groups, mostly of simple oxides on GaN. A change of insulator within one group's values was 0.63 eV off, against 1.03 eV for predicting no change, but among the metal oxides alone it was hardly better than predicting no change. Barriers for electrons failed the same check (1.6 eV off, no better than no change), and oxynitrides, the interface's own dipole and the other properties are unchecked.", "properties": {"barrier for holes": {"bar": "missed, with an error in a change of 0.63 eV, where 0.5 was allowed and predicting no change gives 1.03", "least_change_taken_as_resolved": "0.65 eV"}}, "failed": {"barrier for electrons": "an error in a change of 1.63 eV, against a bar of 0.50 and 1.60 for predicting no change"}}, "known_limit": "Against 12 measured cases on GaN and SiC, ten of this method's conduction edges were within about 0.8 eV, as often high as low. MgO's was about 3 eV too low, and that of an oxide of Al and Ti 1.5 eV too high. So a change in the barrier for electrons between insulators was no better than predicting none.", "caveats": ["By our own rule, a cell is partly crystallised if its cations' strongest Bragg peak is over half a perfect crystal's. Glassy ones have 0.15 to 0.4 of it, and some lie between.", "The hybrid's gaps of these glasses can miss those of real films by about 2 eV either way. Silica's is 9.9 eV against a measured 8.9 (Afanas'ev and Stesmans, 2000), and MgO's barriers on GaN are 2.3 eV for holes and 0.1 for electrons, against a measured 1.2 and 2.8 (Supardan and colleagues, 2019)."], "quench_ps": 13.8, "partly_crystallised": false, "strongest_bragg_peak_of_the_cations": 0.214, "barriers_ev": {"electrons": -0.496, "holes": 2.422}, "r2scan_gap_at_one_k_point_ev": 2.067, "largest_force_left_ev_angstrom": 0.072, "structure_from_learned_potential": {"lattice_angstrom": [[9.228, 5.328, 0.0], [-9.228, 5.328, 0.0], [0.0, 0.0, 45.114]], "sites_fractional": [["Si", 0.9928, 0.5001, 0.6087], ["Si", 0.1634, 0.8328, 0.6097], ["Si", 0.9966, 0.0027, 0.6069], ["Si", 0.1634, 0.3359, 0.6072], ["Si", 0.3335, 0.6688, 0.6085], ["Si", 0.3299, 0.1697, 0.6064], ["Si", 0.4945, 0.4991, 0.6081], ["Si", 0.664, 0.8393, 0.6079], ["Si", 0.4981, 0.0034, 0.6071], ["Si", 0.6621, 0.3339, 0.606], ["Si", 0.8312, 0.6693, 0.6094], ["Si", 0.8323, 0.1694, 0.6063], ["C", 0.164, 0.6666, 0.5949], ["C", 0.3301, 0.001, 0.5944], ["C", 0.1637, 0.1691, 0.5933], ["C", 0.3307, 0.5012, 0.5937], ["C", 0.4973, 0.8363, 0.5937], ["C", 0.4965, 0.3353, 0.5927], ["C", 0.6631, 0.6689, 0.5953], ["C", 0.8308, 0.0016, 0.5929], ["C", 0.665, 0.1681, 0.5929], ["C", 0.8295, 0.5023, 0.5938], ["C", 0.9981, 0.835, 0.5945], ["C", 0.9982, 0.3364, 0.5936], ["Si", 0.1661, 0.6666, 0.5525], ["Si", 0.3325, 0.9997, 0.552], ["Si", 0.1662, 0.1671, 0.5515], ["Si", 0.3328, 0.5001, 0.5518], ["Si", 0.4994, 0.8337, 0.5518], ["Si", 0.4994, 0.334, 0.5513], ["Si", 0.6661, 0.667, 0.5525], ["Si", 0.8327, 0.9999, 0.5514], ["Si", 0.6664, 0.1667, 0.5513], ["Si", 0.833, 0.5009, 0.5519], ["Si", 0.9997, 0.8333, 0.5523], ["Si", 1.0, 0.3342, 0.5517], ["C", 0.1667, 0.5, 0.5378], ["C", 0.3333, 0.8333, 0.5378], ["C", 0.1667, 1.0, 0.5378], ["C", 0.3333, 0.3333, 0.5378], ["C", 0.5, 0.6667, 0.5378], ["C", 0.5, 0.1667, 0.5378], ["C", 0.6667, 0.5, 0.5378], ["C", 0.8333, 0.8333, 0.5378], ["C", 0.6667, 1.0, 0.5378], ["C", 0.8333, 0.3333, 0.5378], ["C", 0.0, 0.6667, 0.5378], ["C", 0.0, 0.1667, 0.5378], ["Si", 0.1667, 0.5, 0.4958], ["Si", 0.3333, 0.8333, 0.4958], ["Si", 0.1667, 1.0, 0.4958], ["Si", 0.3333, 0.3333, 0.4958], ["Si", 0.5, 0.6667, 0.4958], ["Si", 0.5, 0.1667, 0.4958], ["Si", 0.6667, 0.5, 0.4958], ["Si", 0.8333, 0.8333, 0.4958], ["Si", 0.6667, 1.0, 0.4958], ["Si", 0.8333, 0.3333, 0.4958], ["Si", 0.0, 0.6667, 0.4958], ["Si", 0.0, 0.1667, 0.4958], ["C", 0.1667, 0.6667, 0.4818], ["C", 0.3333, 0.0, 0.4818], ["C", 0.1667, 0.1667, 0.4818], ["C", 0.3333, 0.5, 0.4818], ["C", 0.5, 0.8333, 0.4818], ["C", 0.5, 0.3333, 0.4818], ["C", 0.6667, 0.6667, 0.4818], ["C", 0.8333, 0.0, 0.4818], ["C", 0.6667, 0.1667, 0.4818], ["C", 0.8333, 0.5, 0.4818], ["C", 0.0, 0.8333, 0.4818], ["C", 0.0, 0.3333, 0.4818], ["Si", 0.1667, 0.6667, 0.44], ["Si", 0.3333, 0.0, 0.44], ["Si", 0.1667, 0.1667, 0.44], ["Si", 0.3333, 0.5, 0.44], ["Si", 0.5, 0.8333, 0.44], ["Si", 0.5, 0.3333, 0.44], ["Si", 0.6667, 0.6667, 0.44], ["Si", 0.8333, 0.0, 0.44], ["Si", 0.6667, 0.1667, 0.44], ["Si", 0.8333, 0.5, 0.44], ["Si", 0.0, 0.8333, 0.44], ["Si", 0.0, 0.3333, 0.44], ["C", 1.0, 0.5, 0.4262], ["C", 0.1667, 0.8333, 0.4262], ["C", 0.0, 0.0, 0.4262], ["C", 0.1667, 0.3333, 0.4262], ["C", 0.3333, 0.6667, 0.4262], ["C", 0.3333, 0.1667, 0.4262], ["C", 0.5, 0.5, 0.4262], ["C", 0.6667, 0.8333, 0.4262], ["C", 0.5, 1.0, 0.4262], ["C", 0.6667, 0.3333, 0.4262], ["C", 0.8333, 0.6667, 0.4262], ["C", 0.8333, 0.1667, 0.4262], ["Si", 1.0, 0.5, 0.3842], ["Si", 0.1667, 0.8333, 0.3842], ["Si", 0.0, 0.0, 0.3842], ["Si", 0.1667, 0.3333, 0.3842], ["Si", 0.3333, 0.6667, 0.3842], ["Si", 0.3333, 0.1667, 0.3842], ["Si", 0.5, 0.5, 0.3842], ["Si", 0.6667, 0.8333, 0.3842], ["Si", 0.5, 1.0, 0.3842], ["Si", 0.6667, 0.3333, 0.3842], ["Si", 0.8333, 0.6667, 0.3842], ["Si", 0.8333, 0.1667, 0.3842], ["C", 0.1667, 0.6667, 0.3702], ["C", 0.3333, 0.0, 0.3702], ["C", 0.1667, 0.1667, 0.3702], ["C", 0.3333, 0.5, 0.3702], ["C", 0.5, 0.8333, 0.3702], ["C", 0.5, 0.3333, 0.3702], ["C", 0.6667, 0.6667, 0.3702], ["C", 0.8333, 0.0, 0.3702], ["C", 0.6667, 0.1667, 0.3702], ["C", 0.8333, 0.5, 0.3702], ["C", 0.0, 0.8333, 0.3702], ["C", 0.0, 0.3333, 0.3702], ["H", 0.1667, 0.6667, 0.3465], ["H", 0.3333, 0.0, 0.3465], ["H", 0.1667, 0.1667, 0.3465], ["H", 0.3333, 0.5, 0.3465], ["H", 0.5, 0.8333, 0.3465], ["H", 0.5, 0.3333, 0.3465], ["H", 0.6667, 0.6667, 0.3465], ["H", 0.8333, 0.0, 0.3465], ["H", 0.6667, 0.1667, 0.3465], ["H", 0.8333, 0.5, 0.3465], ["H", 0.0, 0.8333, 0.3465], ["H", 0.0, 0.3333, 0.3465], ["Si", 0.9997, 0.5009, 0.0001], ["Si", 0.1693, 0.8338, 0.0007], ["Si", 0.0033, 0.0027, 0.0001], ["Si", 0.1662, 0.3317, 0.9999], ["Si", 0.3343, 0.6652, 0.9995], ["Si", 0.3327, 0.1647, 0.0014], ["Si", 0.503, 0.4983, 0.0009], ["Si", 0.6682, 0.8325, 0.9988], ["Si", 0.5004, 0.003, 0.9996], ["Si", 0.6721, 0.3348, 0.0011], ["Si", 0.8332, 0.6686, 0.9993], ["Si", 0.8337, 0.1655, 0.9995], ["C", 0.1683, 0.6663, 0.0133], ["C", 0.3338, 0.9992, 0.0148], ["C", 0.1672, 0.1677, 0.0145], ["C", 0.3342, 0.4991, 0.0137], ["C", 0.5008, 0.8336, 0.0126], ["C", 0.5023, 0.3317, 0.014], ["C", 0.6667, 0.6671, 0.014], ["C", 0.8346, 0.9998, 0.0131], ["C", 0.6689, 0.1665, 0.0142], ["C", 0.8357, 0.5033, 0.0143], ["C", 0.0021, 0.8349, 0.0136], ["C", 0.0, 0.3331, 0.0134], ["Si", 0.167, 0.6666, 0.0557], ["Si", 0.3334, 0.9997, 0.0562], ["Si", 0.1664, 0.1668, 0.0561], ["Si", 0.3334, 0.5, 0.0557], ["Si", 0.5002, 0.8332, 0.0552], ["Si", 0.5005, 0.3331, 0.056], ["Si", 0.6667, 0.667, 0.0557], ["Si", 0.8334, 0.9999, 0.0554], ["Si", 0.6671, 0.1665, 0.0558], ["Si", 0.8338, 0.5008, 0.0559], ["Si", 0.0003, 0.8337, 0.0556], ["Si", 0.9997, 0.3331, 0.0556], ["C", 0.1667, 0.5, 0.0696], ["C", 0.3333, 0.8333, 0.0696], ["C", 0.1667, 1.0, 0.0696], ["C", 0.3333, 0.3333, 0.0696], ["C", 0.5, 0.6667, 0.0696], ["C", 0.5, 0.1667, 0.0696], ["C", 0.6667, 0.5, 0.0696], ["C", 0.8333, 0.8333, 0.0696], ["C", 0.6667, 1.0, 0.0696], ["C", 0.8333, 0.3333, 0.0696], ["C", 0.0, 0.6667, 0.0696], ["C", 0.0, 0.1667, 0.0696], ["Si", 0.1667, 0.5, 0.1116], ["Si", 0.3333, 0.8333, 0.1116], ["Si", 0.1667, 1.0, 0.1116], ["Si", 0.3333, 0.3333, 0.1116], ["Si", 0.5, 0.6667, 0.1116], ["Si", 0.5, 0.1667, 0.1116], ["Si", 0.6667, 0.5, 0.1116], ["Si", 0.8333, 0.8333, 0.1116], ["Si", 0.6667, 1.0, 0.1116], ["Si", 0.8333, 0.3333, 0.1116], ["Si", 0.0, 0.6667, 0.1116], ["Si", 0.0, 0.1667, 0.1116], ["C", 0.1667, 0.6667, 0.1256], ["C", 0.3333, 0.0, 0.1256], ["C", 0.1667, 0.1667, 0.1256], ["C", 0.3333, 0.5, 0.1256], ["C", 0.5, 0.8333, 0.1256], ["C", 0.5, 0.3333, 0.1256], ["C", 0.6667, 0.6667, 0.1256], ["C", 0.8333, 0.0, 0.1256], ["C", 0.6667, 0.1667, 0.1256], ["C", 0.8333, 0.5, 0.1256], ["C", 0.0, 0.8333, 0.1256], ["C", 0.0, 0.3333, 0.1256], ["Si", 0.1667, 0.6667, 0.1674], ["Si", 0.3333, 0.0, 0.1674], ["Si", 0.1667, 0.1667, 0.1674], ["Si", 0.3333, 0.5, 0.1674], ["Si", 0.5, 0.8333, 0.1674], ["Si", 0.5, 0.3333, 0.1674], ["Si", 0.6667, 0.6667, 0.1674], ["Si", 0.8333, 0.0, 0.1674], ["Si", 0.6667, 0.1667, 0.1674], ["Si", 0.8333, 0.5, 0.1674], ["Si", 0.0, 0.8333, 0.1674], ["Si", 0.0, 0.3333, 0.1674], ["C", 1.0, 0.5, 0.1813], ["C", 0.1667, 0.8333, 0.1813], ["C", 0.0, 0.0, 0.1813], ["C", 0.1667, 0.3333, 0.1813], ["C", 0.3333, 0.6667, 0.1813], ["C", 0.3333, 0.1667, 0.1813], ["C", 0.5, 0.5, 0.1813], ["C", 0.6667, 0.8333, 0.1813], ["C", 0.5, 1.0, 0.1813], ["C", 0.6667, 0.3333, 0.1813], ["C", 0.8333, 0.6667, 0.1813], ["C", 0.8333, 0.1667, 0.1813], ["Si", 1.0, 0.5, 0.2232], ["Si", 0.1667, 0.8333, 0.2232], ["Si", 0.0, 0.0, 0.2232], ["Si", 0.1667, 0.3333, 0.2232], ["Si", 0.3333, 0.6667, 0.2232], ["Si", 0.3333, 0.1667, 0.2232], ["Si", 0.5, 0.5, 0.2232], ["Si", 0.6667, 0.8333, 0.2232], ["Si", 0.5, 1.0, 0.2232], ["Si", 0.6667, 0.3333, 0.2232], ["Si", 0.8333, 0.6667, 0.2232], ["Si", 0.8333, 0.1667, 0.2232], ["C", 0.1667, 0.6667, 0.2372], ["C", 0.3333, 0.0, 0.2372], ["C", 0.1667, 0.1667, 0.2372], ["C", 0.3333, 0.5, 0.2372], ["C", 0.5, 0.8333, 0.2372], ["C", 0.5, 0.3333, 0.2372], ["C", 0.6667, 0.6667, 0.2372], ["C", 0.8333, 0.0, 0.2372], ["C", 0.6667, 0.1667, 0.2372], ["C", 0.8333, 0.5, 0.2372], ["C", 0.0, 0.8333, 0.2372], ["C", 0.0, 0.3333, 0.2372], ["H", 0.1667, 0.6667, 0.2609], ["H", 0.3333, 0.0, 0.2609], ["H", 0.1667, 0.1667, 0.2609], ["H", 0.3333, 0.5, 0.2609], ["H", 0.5, 0.8333, 0.2609], ["H", 0.5, 0.3333, 0.2609], ["H", 0.6667, 0.6667, 0.2609], ["H", 0.8333, 0.0, 0.2609], ["H", 0.6667, 0.1667, 0.2609], ["H", 0.8333, 0.5, 0.2609], ["H", 0.0, 0.8333, 0.2609], ["H", 0.0, 0.3333, 0.2609], ["Ga", 0.9988, 0.9683, 0.8338], ["O", 0.8323, 0.6708, 0.6456], ["O", 0.9638, 0.9596, 0.744], ["O", 0.6457, 0.3613, 0.7432], ["O", 0.8895, 0.6762, 0.7567], ["Ga", 0.3364, 0.3073, 0.7829], ["Ga", 0.9588, 0.7483, 0.8834], ["O", 0.1759, 0.836, 0.9638], ["O", 0.8619, 0.807, 0.8568], ["O", 0.1785, 0.1346, 0.7987], ["O", 0.3258, 0.8801, 0.7997], ["O", 0.0745, 0.602, 0.7765], ["Ga", 0.0635, 0.6834, 0.7415], ["O", 0.2736, 0.0983, 0.9126], ["O", 0.0808, 0.2772, 0.7608], ["La", 0.6053, 0.9702, 0.9255], ["La", 0.0446, 0.894, 0.6801], ["O", 0.008, 0.6428, 0.703], ["O", 0.3871, 0.7977, 0.9032], ["O", 0.264, 0.7814, 0.733], ["O", 0.849, 0.3283, 0.8469], ["O", 0.0047, 0.3197, 0.7024], ["La", 0.6154, 0.3082, 0.8353], ["La", 0.4999, 0.8738, 0.7643], ["O", 0.7148, 0.2556, 0.9112], ["Ga", 0.324, 0.328, 0.6685], ["O", 0.7896, 0.3717, 0.7904], ["O", 0.495, 0.3317, 0.6895], ["O", 0.9206, 0.5676, 0.895], ["O", 0.345, 0.6678, 0.6445], ["O", 0.9953, 0.0148, 0.6432], ["Ga", 0.8098, 0.8009, 0.938], ["Ga", 0.9908, 0.1691, 0.6668], ["Ga", 0.6653, 0.0194, 0.6669], ["O", 0.7517, 0.1206, 0.7515], ["Ga", 0.1712, 0.3039, 0.7225], ["O", 0.6479, 0.3249, 0.642], ["Ga", 0.8161, 0.1777, 0.7141], ["O", 0.3269, 0.6493, 0.9624], ["O", 0.1723, 0.3338, 0.9631], ["Ga", 0.1628, 0.9834, 0.9447], ["O", 0.6734, 0.9652, 0.8608], ["Ga", 0.5584, 0.6301, 0.7944], ["O", 0.3811, 0.0785, 0.8476], ["O", 0.6243, 0.7235, 0.7565], ["Ga", 0.7083, 0.9928, 0.8208], ["O", 0.6772, 0.837, 0.9623], ["O", 0.3677, 0.4831, 0.7949], ["Ga", 0.0174, 0.0892, 0.7733], ["Ga", 0.4917, 0.174, 0.6645], ["Ga", 0.3951, 0.9388, 0.7104], ["O", 0.5005, 0.0127, 0.9639], ["Ga", 0.7492, 0.5037, 0.7721], ["O", 0.5263, 0.6705, 0.8615], ["Ga", 0.7152, 0.8242, 0.8767], ["O", 0.4522, 0.2238, 0.794], ["O", 0.3117, 0.464, 0.6982], ["O", 0.6878, 0.3393, 0.965], ["O", 0.3342, 0.1801, 0.643], ["O", 0.8357, 0.1696, 0.9625], ["Ga", 0.6504, 0.2061, 0.7676], ["O", 0.8192, 0.9632, 0.9103], ["Ga", 0.2998, 0.0413, 0.8085], ["La", 0.5097, 0.2992, 0.9287], ["Ga", 0.2356, 0.0246, 0.8748], ["O", 0.659, 0.8564, 0.6442], ["Ga", 0.8046, 0.7804, 0.7402], ["O", 0.4731, 0.0775, 0.7443], ["La", 0.7752, 0.4861, 0.6809], ["O", 0.3462, 0.4351, 0.9105], ["O", 0.1022, 0.0845, 0.8653], ["O", 0.8972, 0.0351, 0.8096], ["La", 0.1616, 0.5657, 0.6783], ["O", 0.6697, 0.1833, 0.6904], ["O", 0.4948, 0.4857, 0.9644], ["O", 0.1483, 0.1756, 0.6905], ["O", 0.159, 0.3311, 0.6443], ["O", 0.6211, 0.0851, 0.8033], ["O", 0.6794, 0.6818, 0.9075], ["O", 0.1577, 0.8252, 0.8766], ["La", 0.5546, 0.6796, 0.6817], ["O", 0.8355, 0.1665, 0.6427], ["La", 0.0473, 0.1713, 0.915], ["O", 0.1593, 0.8305, 0.6458], ["Ga", 0.1366, 0.7336, 0.8078], ["O", 0.5088, 0.0203, 0.6441], ["O", 0.7751, 0.7153, 0.7017], ["Ga", 0.8467, 0.3328, 0.9444], ["O", 0.8251, 0.0363, 0.691], ["O", 0.66, 0.5375, 0.8034], ["O", 0.9989, 0.3668, 0.9122], ["O", 0.4793, 0.4889, 0.6447], ["O", 0.519, 0.8767, 0.6989], ["Ga", 0.3397, 0.493, 0.9479], ["Ga", 0.5126, 0.5343, 0.887], ["O", 0.9951, 0.851, 0.9192], ["La", 0.1547, 0.6718, 0.9235], ["O", 0.093, 0.879, 0.8159], ["Ga", 0.454, 0.2324, 0.7257], ["O", 0.9941, 0.499, 0.9636], ["O", 0.1525, 0.6069, 0.8332], ["O", 0.3213, 0.153, 0.9655], ["O", 0.5648, 0.801, 0.8085], ["O", 0.3405, 0.0542, 0.6933], ["O", 0.3185, 0.2708, 0.7426], ["Ga", 0.872, 0.3802, 0.8851], ["O", 0.0148, 0.0107, 0.9631], ["La", 0.3896, 0.7885, 0.8522], ["La", 0.0146, 0.3935, 0.805], ["O", 0.5498, 0.3885, 0.8786], ["O", 0.9769, 0.4915, 0.6448], ["O", 0.827, 0.6745, 0.9639]]}, "structure_after_r2scan": {"lattice_angstrom": [[9.228, 5.328, 0.0], [-9.228, 5.328, 0.0], [0.0, 0.0, 45.114]], "sites_fractional": [["Si", 0.9938, 0.4991, 0.6085], ["Si", 0.1638, 0.8326, 0.6096], ["Si", 0.9973, 0.0019, 0.6067], ["Si", 0.1642, 0.3348, 0.607], ["Si", 0.3339, 0.668, 0.6084], ["Si", 0.3309, 0.1691, 0.6063], ["Si", 0.4951, 0.4983, 0.6079], ["Si", 0.6644, 0.8382, 0.6076], ["Si", 0.499, 0.0024, 0.607], ["Si", 0.6627, 0.3327, 0.6058], ["Si", 0.8312, 0.668, 0.6092], ["Si", 0.833, 0.1683, 0.6061], ["C", 0.1645, 0.6663, 0.595], ["C", 0.3308, 0.0004, 0.5944], ["C", 0.1645, 0.1684, 0.5932], ["C", 0.3311, 0.5005, 0.5936], ["C", 0.4977, 0.8354, 0.5936], ["C", 0.4974, 0.3346, 0.5926], ["C", 0.6636, 0.6681, 0.5953], ["C", 0.8314, 0.0007, 0.5928], ["C", 0.6658, 0.1671, 0.5928], ["C", 0.8302, 0.5015, 0.5938], ["C", 0.9983, 0.8341, 0.5945], ["C", 0.9987, 0.3355, 0.5936], ["Si", 0.1662, 0.6665, 0.5525], ["Si", 0.3326, 0.9995, 0.552], ["Si", 0.1664, 0.167, 0.5515], ["Si", 0.3328, 0.4999, 0.5518], ["Si", 0.4994, 0.8336, 0.5518], ["Si", 0.4995, 0.3339, 0.5513], ["Si", 0.6661, 0.6668, 0.5524], ["Si", 0.8328, 0.9996, 0.5514], ["Si", 0.6666, 0.1665, 0.5513], ["Si", 0.8331, 0.5006, 0.5519], ["Si", 0.9996, 0.8331, 0.5523], ["Si", 0.0, 0.334, 0.5517], ["C", 0.1667, 0.5, 0.5378], ["C", 0.3333, 0.8333, 0.5378], ["C", 0.1667, 1.0, 0.5378], ["C", 0.3333, 0.3333, 0.5378], ["C", 0.5, 0.6667, 0.5378], ["C", 0.5, 0.1667, 0.5378], ["C", 0.6667, 0.5, 0.5378], ["C", 0.8333, 0.8333, 0.5378], ["C", 0.6667, 1.0, 0.5378], ["C", 0.8333, 0.3333, 0.5378], ["C", 0.0, 0.6667, 0.5378], ["C", 0.0, 0.1667, 0.5378], ["Si", 0.1667, 0.5, 0.4958], ["Si", 0.3333, 0.8333, 0.4958], ["Si", 0.1667, 1.0, 0.4958], ["Si", 0.3333, 0.3333, 0.4958], ["Si", 0.5, 0.6667, 0.4958], ["Si", 0.5, 0.1667, 0.4958], ["Si", 0.6667, 0.5, 0.4958], ["Si", 0.8333, 0.8333, 0.4958], ["Si", 0.6667, 1.0, 0.4958], ["Si", 0.8333, 0.3333, 0.4958], ["Si", 0.0, 0.6667, 0.4958], ["Si", 0.0, 0.1667, 0.4958], ["C", 0.1667, 0.6667, 0.4818], ["C", 0.3333, 0.0, 0.4818], ["C", 0.1667, 0.1667, 0.4818], ["C", 0.3333, 0.5, 0.4818], ["C", 0.5, 0.8333, 0.4818], ["C", 0.5, 0.3333, 0.4818], ["C", 0.6667, 0.6667, 0.4818], ["C", 0.8333, 0.0, 0.4818], ["C", 0.6667, 0.1667, 0.4818], ["C", 0.8333, 0.5, 0.4818], ["C", 0.0, 0.8333, 0.4818], ["C", 0.0, 0.3333, 0.4818], ["Si", 0.1667, 0.6667, 0.44], ["Si", 0.3333, 0.0, 0.44], ["Si", 0.1667, 0.1667, 0.44], ["Si", 0.3333, 0.5, 0.44], ["Si", 0.5, 0.8333, 0.44], ["Si", 0.5, 0.3333, 0.44], ["Si", 0.6667, 0.6667, 0.44], ["Si", 0.8333, 0.0, 0.44], ["Si", 0.6667, 0.1667, 0.44], ["Si", 0.8333, 0.5, 0.44], ["Si", 0.0, 0.8333, 0.44], ["Si", 0.0, 0.3333, 0.44], ["C", 1.0, 0.5, 0.4262], ["C", 0.1667, 0.8333, 0.4262], ["C", 0.0, 0.0, 0.4262], ["C", 0.1667, 0.3333, 0.4262], ["C", 0.3333, 0.6667, 0.4262], ["C", 0.3333, 0.1667, 0.4262], ["C", 0.5, 0.5, 0.4262], ["C", 0.6667, 0.8333, 0.4262], ["C", 0.5, 1.0, 0.4262], ["C", 0.6667, 0.3333, 0.4262], ["C", 0.8333, 0.6667, 0.4262], ["C", 0.8333, 0.1667, 0.4262], ["Si", 1.0, 0.5, 0.3842], ["Si", 0.1667, 0.8333, 0.3842], ["Si", 0.0, 0.0, 0.3842], ["Si", 0.1667, 0.3333, 0.3842], ["Si", 0.3333, 0.6667, 0.3842], ["Si", 0.3333, 0.1667, 0.3842], ["Si", 0.5, 0.5, 0.3842], ["Si", 0.6667, 0.8333, 0.3842], ["Si", 0.5, 1.0, 0.3842], ["Si", 0.6667, 0.3333, 0.3842], ["Si", 0.8333, 0.6667, 0.3842], ["Si", 0.8333, 0.1667, 0.3842], ["C", 0.1667, 0.6667, 0.3702], ["C", 0.3333, 0.0, 0.3702], ["C", 0.1667, 0.1667, 0.3702], ["C", 0.3333, 0.5, 0.3702], ["C", 0.5, 0.8333, 0.3702], ["C", 0.5, 0.3333, 0.3702], ["C", 0.6667, 0.6667, 0.3702], ["C", 0.8333, 0.0, 0.3702], ["C", 0.6667, 0.1667, 0.3702], ["C", 0.8333, 0.5, 0.3702], ["C", 0.0, 0.8333, 0.3702], ["C", 0.0, 0.3333, 0.3702], ["H", 0.1667, 0.6667, 0.3465], ["H", 0.3333, 0.0, 0.3465], ["H", 0.1667, 0.1667, 0.3465], ["H", 0.3333, 0.5, 0.3465], ["H", 0.5, 0.8333, 0.3465], ["H", 0.5, 0.3333, 0.3465], ["H", 0.6667, 0.6667, 0.3465], ["H", 0.8333, 0.0, 0.3465], ["H", 0.6667, 0.1667, 0.3465], ["H", 0.8333, 0.5, 0.3465], ["H", 0.0, 0.8333, 0.3465], ["H", 0.0, 0.3333, 0.3465], ["Si", 0.9998, 0.4994, 1.0], ["Si", 0.1697, 0.8322, 0.0007], ["Si", 0.0037, 0.001, 0.9999], ["Si", 0.1666, 0.3303, 0.9998], ["Si", 0.3348, 0.6638, 0.9993], ["Si", 0.3327, 0.1632, 0.0013], ["Si", 0.5037, 0.4969, 0.0008], ["Si", 0.6689, 0.8311, 0.9987], ["Si", 0.5009, 0.0019, 0.9994], ["Si", 0.6725, 0.3335, 0.0011], ["Si", 0.8337, 0.6669, 0.9994], ["Si", 0.834, 0.164, 0.9995], ["C", 0.1686, 0.6648, 0.0131], ["C", 0.3343, 0.9981, 0.0146], ["C", 0.1673, 0.1665, 0.0144], ["C", 0.3348, 0.4979, 0.0136], ["C", 0.5012, 0.8325, 0.0123], ["C", 0.5026, 0.3304, 0.0139], ["C", 0.6671, 0.6657, 0.0139], ["C", 0.8352, 0.9985, 0.013], ["C", 0.6691, 0.1653, 0.0141], ["C", 0.8361, 0.502, 0.0142], ["C", 0.0025, 0.8336, 0.0135], ["C", 0.0005, 0.332, 0.0133], ["Si", 0.1669, 0.6663, 0.0556], ["Si", 0.3335, 0.9996, 0.0561], ["Si", 0.1663, 0.1665, 0.056], ["Si", 0.3335, 0.4997, 0.0557], ["Si", 0.5002, 0.833, 0.0551], ["Si", 0.5006, 0.3327, 0.0559], ["Si", 0.6666, 0.6666, 0.0557], ["Si", 0.8336, 0.9997, 0.0554], ["Si", 0.6671, 0.1662, 0.0558], ["Si", 0.8339, 0.5006, 0.0558], ["Si", 0.0003, 0.8335, 0.0556], ["Si", 0.9998, 0.3328, 0.0555], ["C", 0.1667, 0.5, 0.0696], ["C", 0.3333, 0.8333, 0.0696], ["C", 0.1667, 1.0, 0.0696], ["C", 0.3333, 0.3333, 0.0696], ["C", 0.5, 0.6667, 0.0696], ["C", 0.5, 0.1667, 0.0696], ["C", 0.6667, 0.5, 0.0696], ["C", 0.8333, 0.8333, 0.0696], ["C", 0.6667, 1.0, 0.0696], ["C", 0.8333, 0.3333, 0.0696], ["C", 0.0, 0.6667, 0.0696], ["C", 0.0, 0.1667, 0.0696], ["Si", 0.1667, 0.5, 0.1116], ["Si", 0.3333, 0.8333, 0.1116], ["Si", 0.1667, 1.0, 0.1116], ["Si", 0.3333, 0.3333, 0.1116], ["Si", 0.5, 0.6667, 0.1116], ["Si", 0.5, 0.1667, 0.1116], ["Si", 0.6667, 0.5, 0.1116], ["Si", 0.8333, 0.8333, 0.1116], ["Si", 0.6667, 1.0, 0.1116], ["Si", 0.8333, 0.3333, 0.1116], ["Si", 0.0, 0.6667, 0.1116], ["Si", 0.0, 0.1667, 0.1116], ["C", 0.1667, 0.6667, 0.1256], ["C", 0.3333, 0.0, 0.1256], ["C", 0.1667, 0.1667, 0.1256], ["C", 0.3333, 0.5, 0.1256], ["C", 0.5, 0.8333, 0.1256], ["C", 0.5, 0.3333, 0.1256], ["C", 0.6667, 0.6667, 0.1256], ["C", 0.8333, 0.0, 0.1256], ["C", 0.6667, 0.1667, 0.1256], ["C", 0.8333, 0.5, 0.1256], ["C", 0.0, 0.8333, 0.1256], ["C", 0.0, 0.3333, 0.1256], ["Si", 0.1667, 0.6667, 0.1674], ["Si", 0.3333, 0.0, 0.1674], ["Si", 0.1667, 0.1667, 0.1674], ["Si", 0.3333, 0.5, 0.1674], ["Si", 0.5, 0.8333, 0.1674], ["Si", 0.5, 0.3333, 0.1674], ["Si", 0.6667, 0.6667, 0.1674], ["Si", 0.8333, 0.0, 0.1674], ["Si", 0.6667, 0.1667, 0.1674], ["Si", 0.8333, 0.5, 0.1674], ["Si", 0.0, 0.8333, 0.1674], ["Si", 0.0, 0.3333, 0.1674], ["C", 1.0, 0.5, 0.1813], ["C", 0.1667, 0.8333, 0.1813], ["C", 0.0, 0.0, 0.1813], ["C", 0.1667, 0.3333, 0.1813], ["C", 0.3333, 0.6667, 0.1813], ["C", 0.3333, 0.1667, 0.1813], ["C", 0.5, 0.5, 0.1813], ["C", 0.6667, 0.8333, 0.1813], ["C", 0.5, 1.0, 0.1813], ["C", 0.6667, 0.3333, 0.1813], ["C", 0.8333, 0.6667, 0.1813], ["C", 0.8333, 0.1667, 0.1813], ["Si", 1.0, 0.5, 0.2232], ["Si", 0.1667, 0.8333, 0.2232], ["Si", 0.0, 0.0, 0.2232], ["Si", 0.1667, 0.3333, 0.2232], ["Si", 0.3333, 0.6667, 0.2232], ["Si", 0.3333, 0.1667, 0.2232], ["Si", 0.5, 0.5, 0.2232], ["Si", 0.6667, 0.8333, 0.2232], ["Si", 0.5, 1.0, 0.2232], ["Si", 0.6667, 0.3333, 0.2232], ["Si", 0.8333, 0.6667, 0.2232], ["Si", 0.8333, 0.1667, 0.2232], ["C", 0.1667, 0.6667, 0.2372], ["C", 0.3333, 0.0, 0.2372], ["C", 0.1667, 0.1667, 0.2372], ["C", 0.3333, 0.5, 0.2372], ["C", 0.5, 0.8333, 0.2372], ["C", 0.5, 0.3333, 0.2372], ["C", 0.6667, 0.6667, 0.2372], ["C", 0.8333, 0.0, 0.2372], ["C", 0.6667, 0.1667, 0.2372], ["C", 0.8333, 0.5, 0.2372], ["C", 0.0, 0.8333, 0.2372], ["C", 0.0, 0.3333, 0.2372], ["H", 0.1667, 0.6667, 0.2609], ["H", 0.3333, 0.0, 0.2609], ["H", 0.1667, 0.1667, 0.2609], ["H", 0.3333, 0.5, 0.2609], ["H", 0.5, 0.8333, 0.2609], ["H", 0.5, 0.3333, 0.2609], ["H", 0.6667, 0.6667, 0.2609], ["H", 0.8333, 0.0, 0.2609], ["H", 0.6667, 0.1667, 0.2609], ["H", 0.8333, 0.5, 0.2609], ["H", 0.0, 0.8333, 0.2609], ["H", 0.0, 0.3333, 0.2609], ["Ga", 0.002, 0.959, 0.8332], ["O", 0.831, 0.6677, 0.6456], ["O", 0.9683, 0.9508, 0.7432], ["O", 0.6492, 0.3544, 0.7431], ["O", 0.8924, 0.6674, 0.7566], ["Ga", 0.343, 0.2991, 0.7828], ["Ga", 0.9627, 0.7434, 0.8833], ["O", 0.1773, 0.833, 0.9637], ["O", 0.8648, 0.7997, 0.8566], ["O", 0.1837, 0.1251, 0.7974], ["O", 0.3296, 0.8725, 0.7991], ["O", 0.0794, 0.5942, 0.7761], ["Ga", 0.0672, 0.6766, 0.7413], ["O", 0.2737, 0.0937, 0.9124], ["O", 0.0819, 0.2687, 0.7604], ["La", 0.6088, 0.9663, 0.9263], ["La", 0.0419, 0.8903, 0.6799], ["O", 0.0104, 0.6379, 0.7029], ["O", 0.3911, 0.7961, 0.9026], ["O", 0.2666, 0.7752, 0.7323], ["O", 0.8532, 0.3216, 0.847], ["O", 0.0071, 0.3163, 0.7022], ["La", 0.6194, 0.3021, 0.8358], ["La", 0.5051, 0.866, 0.7634], ["O", 0.7169, 0.2524, 0.9111], ["Ga", 0.3271, 0.3267, 0.6683], ["O", 0.7943, 0.3637, 0.7901], ["O", 0.4985, 0.3293, 0.6894], ["O", 0.9253, 0.5627, 0.8943], ["O", 0.3454, 0.6667, 0.6445], ["O", 0.9971, 0.0137, 0.6431], ["Ga", 0.8123, 0.7978, 0.938], ["Ga", 0.9939, 0.1685, 0.6666], ["Ga", 0.6688, 0.0184, 0.6665], ["O", 0.7513, 0.1116, 0.751], ["Ga", 0.176, 0.3003, 0.7224], ["O", 0.6486, 0.322, 0.6418], ["Ga", 0.819, 0.1735, 0.714], ["O", 0.3275, 0.6464, 0.9621], ["O", 0.1734, 0.3318, 0.9629], ["Ga", 0.1638, 0.9796, 0.9447], ["O", 0.6785, 0.9592, 0.8601], ["Ga", 0.5624, 0.6222, 0.795], ["O", 0.3847, 0.0717, 0.8474], ["O", 0.6278, 0.7145, 0.7568], ["Ga", 0.713, 0.9846, 0.8201], ["O", 0.6782, 0.8339, 0.9622], ["O", 0.3727, 0.4738, 0.7948], ["Ga", 0.0222, 0.081, 0.7725], ["Ga", 0.4923, 0.1709, 0.6643], ["Ga", 0.3981, 0.9353, 0.7104], ["O", 0.5015, 0.0109, 0.9635], ["Ga", 0.7522, 0.4953, 0.7723], ["O", 0.5295, 0.6647, 0.861], ["Ga", 0.7193, 0.8195, 0.8765], ["O", 0.4587, 0.2164, 0.7942], ["O", 0.3152, 0.4618, 0.6982], ["O", 0.688, 0.337, 0.9648], ["O", 0.3369, 0.1797, 0.6429], ["O", 0.835, 0.1663, 0.9625], ["Ga", 0.6522, 0.1981, 0.7677], ["O", 0.8237, 0.9598, 0.9102], ["Ga", 0.3044, 0.0332, 0.8081], ["La", 0.5094, 0.2957, 0.9292], ["Ga", 0.2383, 0.0209, 0.8745], ["O", 0.6599, 0.8543, 0.644], ["Ga", 0.8075, 0.7716, 0.7404], ["O", 0.4743, 0.0708, 0.7444], ["La", 0.7784, 0.4817, 0.6802], ["O", 0.349, 0.4313, 0.9105], ["O", 0.1053, 0.0799, 0.8641], ["O", 0.9007, 0.0246, 0.8087], ["La", 0.164, 0.562, 0.6779], ["O", 0.673, 0.1801, 0.6903], ["O", 0.4958, 0.4827, 0.9642], ["O", 0.1518, 0.1735, 0.6903], ["O", 0.1607, 0.33, 0.6443], ["O", 0.624, 0.0755, 0.8029], ["O", 0.681, 0.6784, 0.9074], ["O", 0.161, 0.8212, 0.8764], ["La", 0.5589, 0.6778, 0.6813], ["O", 0.8374, 0.1647, 0.6426], ["La", 0.0509, 0.1694, 0.9157], ["O", 0.1588, 0.8309, 0.6457], ["Ga", 0.1412, 0.7258, 0.8073], ["O", 0.5105, 0.018, 0.6441], ["O", 0.7762, 0.7088, 0.7018], ["Ga", 0.8467, 0.3296, 0.9446], ["O", 0.8281, 0.0332, 0.6906], ["O", 0.6649, 0.5301, 0.8039], ["O", 0.0023, 0.3616, 0.9121], ["O", 0.481, 0.4877, 0.6446], ["O", 0.5223, 0.8722, 0.6996], ["Ga", 0.3415, 0.4898, 0.9479], ["Ga", 0.5151, 0.5298, 0.8869], ["O", 0.9973, 0.8437, 0.9192], ["La", 0.1577, 0.6703, 0.9239], ["O", 0.0965, 0.87, 0.8155], ["Ga", 0.458, 0.2274, 0.7254], ["O", 0.9947, 0.4963, 0.9633], ["O", 0.1607, 0.601, 0.8326], ["O", 0.3208, 0.1505, 0.9652], ["O", 0.5686, 0.7934, 0.808], ["O", 0.3442, 0.0513, 0.6934], ["O", 0.3234, 0.2665, 0.7424], ["Ga", 0.8758, 0.3744, 0.8852], ["O", 0.0152, 0.0069, 0.9628], ["La", 0.3947, 0.7867, 0.852], ["La", 0.02, 0.3867, 0.8049], ["O", 0.5515, 0.3831, 0.8785], ["O", 0.9797, 0.4905, 0.6447], ["O", 0.8282, 0.6714, 0.9638]]}, "definitions": "The barrier for holes is the channel's valence edge less the insulator's, and that for electrons is the insulator's conduction edge less the channel's. By our own rule, the glass's valence edge passes over one filled level for every 20 anions, which in oxides usually puts it 0.2 to 0.7 eV under the highest, and with nitrogen can put it further. Its conduction edge passes over up to as many empty levels that are spread over fewer than ten atoms.", "run_times": ["r²SCAN and HSE06 on the channel's crystal (8 atoms): 8 s on 16 vCPUs (Intel Xeon).", "melt, quench and vibrations of the glass with PET-MAD, 6 runs (110 atoms): 2,266 to 2,457 s each on 4 vCPUs (AMD EPYC).", "r²SCAN relaxation of the glass in the DFT code, 6 runs (110 atoms): 172 to 294 s each on 16 vCPUs (AMD EPYC, Intel Xeon).", "levels of the glass in the DFT code, once with HSE06 and twice with dielectric-dependent PBE0, 6 runs (110 atoms): 344 to 837 s each on 16 vCPUs (AMD EPYC, Intel Xeon).", "melt and quench of the insulator on the channel with PET-MAD, 10 runs (280 atoms): 800 to 2,913 s each on 16 vCPUs (AMD EPYC).", "r²SCAN relaxation of the stack in the DFT code, 10 runs (376 atoms): 217 to 989 s each on 16 vCPUs (AMD EPYC, Intel Xeon)."]}